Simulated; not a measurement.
{"fragment": "OSiO", "formula": "SiO2", "face": "IrAl(110)", "about": "Part of a survey of atoms and small clusters of C, B, Si and P, some with N or O, which a precursor or co-reactant might leave in the thermal atomic layer deposition of IrAl on itself. The slab was cut from the crystal at rev-vdW-DF2's lattice (a = 3.006 Å), and is 6.5 Å thick, with its lowest 50% of atoms held and Al and Ir outermost. In rev-vdW-DF2 it had the lowest surface energy, by only 1 to 3%, of 8 endings of 5 low-index faces that aren't polar, each in its smallest cell, at chemical potentials midway between those of the film's equilibria with its two neighbouring solids. In rev-vdW-DF2's tests of this slab with Cl, CO and an adatom, a finer k-mesh than the energies' moved an energy of adsorption by up to 0.04 eV (2.2%), a wider cell (where the site was the same) by 0.02 eV (1.0%), and more held layers by 0.08 eV (4.1%), where the percentages are of those energies' mean size.", "method": "Plane-wave PAW DFT. rev-vdW-DF2 made the structures and vibrations, from starts that learned potentials proposed, and r²SCAN+rVV10, optB88-vdW and RPBE are single points on those structures. optB88-vdW is close kin to rev-vdW-DF2, so their agreement shows little, and RPBE has no dispersion, so it binds large fragments too weakly. A star marks what is adsorbed. Each fragment is alone in its cell on a clean face, where a film that grows is crowded and rough. Energies are electronic, with no zero-point energy unless they say so. The slab is Al32Ir32, with its lowest 32 atoms held, in a cell of 1.02 nm² by 22.5 Å, with a dipole correction. Its k-mesh is 2×2 shifted for structures and 3×3 for energies, which are extrapolated from a Gaussian smearing of 0.2 eV. Each energy had a search for lower electronic states. rev-vdW-DF2's also tested for a magnet, and the other methods have spin only where it found one. Free molecules and solids were relaxed in rev-vdW-DF2 too, in cells and meshes of their own, and each method has one cutoff for them and the slab. Atoms count as bonded within 1.22 times the sum of their covalent radii plus 0.1 Å, and hollows of different stacking aren't told apart. Wavenumbers are with the slab held still, so by the reduced mass the stretch of a bond to one of its atoms is too low, by up to about half where that atom is much the lighter.", "search": "The learned potential PET-MAD relaxed 112 starts, which were made by docking it at random sites. It then tried 64 changes to the lowest. Another learned potential relaxed 144 more starts. DFT relaxed 2 of the proposed structures.", "known_errors": ["Against 9 binding energies of H, O and small molecules on Ru, Rh and Ir, derived from measurements, the mean absolute error was 0.33 eV (29% of the mean size) in rev-vdW-DF2, 0.49 (43%) in r²SCAN+rVV10, 0.33 (29%) in optB88-vdW and 0.29 (25%) in RPBE. In rev-vdW-DF2, all of them were too strong. RPBE's error is mostly that of NH₃ and two alkanes, which it binds too weakly or not at all. In rev-vdW-DF2, 7 differences between them of over 0.2 eV (0.61 on average) were 25% off, and 100% had the right sign. So rev-vdW-DF2 missed our pass mark (0.2 eV and 25%, with differences under 50% off and 85% right in sign). Trends between faces are barely tested. No measured case had a halogen, a precursor or a large ligand, or was on Mo or a compound.", "No measured case had B, Si, P, a bare cluster or a C–C scission, and the error in an energy of formation grows with each atom.", "A random 75 early fragments were searched again, about three times as hard and from another seed. In rev-vdW-DF2 that found a state over 0.1 eV lower (3% of a mean formation energy) in 6 of them, by at most 0.8 eV. The larger ones among them had had about 50 to 65 starts on PET-MAD, where later ones have 112."], "formation_energy_eV": {"reaction": "2 H2O(g) + SiH4(g) → OSiO* + 4 H2(g)", "rev-vdW-DF2": -2.69, "r²SCAN+rVV10": -2.66, "optB88-vdW": -2.94, "RPBE": -1.81, "range": "1.13 eV, 45% of their mean size (0.28 eV without RPBE)", "signs": "agree"}, "in_rev-vdW-DF2": {"bonded": "O to 1 Al (×2); Si to 2 Al and 2 Ir", "bonds_to_the_slab_Å": {"O1–Al(s)": [1.83], "Si2–Ir(s)": [2.38, 2.39], "Si2–Al(s)": [2.59, 2.59], "O3–Al(s)": [1.83]}, "own_bonds_Å": {"O1–Si2": 1.62, "Si2–O3": 1.62}, "bader_charge_e": -0.82, "bader_charges_e": {"O1": -1.61, "Si2": 2.41, "O3": -1.61}, "work_function_eV": {"clean": 5.22, "with_it": 5.71}, "d_band_centre_of_the_bonded_atoms_when_clean_eV": -1.69, "largest_move_of_a_slab_atom_Å": 0.75, "poses_and_their_eV_above_it_on_the_structures_mesh": [["O to 1 Al (×2); Si to 2 Al and 2 Ir", 0.0], ["O to 1 Al (×2); Si to 2 Al and 1 Ir", 0.66]], "structure_Å": "O1 0.00 0.00 2.25; Si2 -1.21 0.86 1.59; O3 -2.42 1.71 2.25; Al(s) 0.77 -0.54 0.69; Al(s) -3.19 2.26 0.68; Ir(s) -0.34 2.09 -0.25; Ir(s) -2.09 -0.38 -0.25"}, "run_times": ["a search for a fragment's poses with the learned potential PET-MAD (67 atoms): 257 s on 16 vCPUs (Intel Xeon).", "relaxations with a learned potential, and not DFT (67 atoms): 17 s on one shared H100.", "rev-vdW-DF2 relaxation of a slab, 3 runs (64 to 67 atoms): 18 to 71 s each on 16 vCPUs (AMD EPYC, Intel Xeon).", "rev-vdW-DF2 single point on a slab, with a search for lower electronic states, 3 runs (64 to 67 atoms): 18 to 179 s each on 16 vCPUs (AMD EPYC).", "r²SCAN+rVV10 single point on a slab, with a search for lower electronic states, 2 runs (64 to 67 atoms): 67 to 123 s each on 16 vCPUs (AMD EPYC, Intel Xeon).", "optB88-vdW single point on a slab, with a search for lower electronic states, 2 runs (64 to 67 atoms): 24 to 54 s each on 16 vCPUs (AMD EPYC, Intel Xeon).", "RPBE single point on a slab, with a search for lower electronic states, 2 runs (64 to 67 atoms): 18 to 90 s each on 16 vCPUs (AMD EPYC, Intel Xeon).", "rev-vdW-DF2 force constants of an adsorbate by finite differences in the DFT code (67 atoms): 148 s on 16 vCPUs (AMD EPYC)."]}